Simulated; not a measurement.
{"formula": "LiUI4Cl2", "space_group": "C2", "property": "altermagnetism and spin splitting", "method": {"name": "r²SCAN+rVV10", "program": "dft", "known_error": "Its classing of a given order agreed with a second analysis for all 137 antiferromagnets in our tests, so it is as sure as the calculated order and structure."}, "notes": ["These values belong to the calculated collinear order, which may well not be the real one, and another order would have others.", "The values leave out spin–orbit coupling.", "The remaining notes are on the crystal's structure and ground state.", "A partly filled 5f shell has several states in r²SCAN, and a calculation can end in one that is up to 0.1 eV per atom above the lowest, with another gap and another ranking of the magnetic orders.", "The moments on uranium are the spins alone, without the orbital moment, which opposes the spin and is usually as large or larger. The real moments on uranium, and their order, may be quite different, or they may vanish.", "r²SCAN puts the filled 5f levels of uranium too high and the empty ones too low, so the real gap may be much wider than r²SCAN's, as it was by 1.5 to 2 eV in our tests of three dioxides.", "r²SCAN+rVV10 can choose the wrong magnetic order, or give one to a crystal that really has none."], "caution": "The crystal's structure or ground state is in some doubt; see the notes after the results.", "values": {"is_altermagnet": false, "largest_spin_moment_within_a_sphere_μB": 1.27}, "structure": {"cell": {"a": 6.728, "b": 13.09, "c": 6.842, "beta": 104.86}, "sites": [["Li", "2a", 0, 0, 0], ["U", "2b", 0, 0.1022, 0.5], ["I", "4c", 0.2507, 0.9418, 0.7494], ["I", "4c", 0.2529, 0.2556, 0.7472], ["Cl", "4c", 0.2328, 0.0966, 0.2579]], "relaxed_in": "r²SCAN+rVV10", "starting_structure": "a calculated one, made by putting other elements into a structure from the Materials Project or the Crystallography Open Database and relaxing it with the learned potential PET-OMat"}, "ground_state": {"method": "r²SCAN+rVV10", "program": "dft", "energy_above_hull_meV_per_atom": 28, "magnetic_order": "antiferromagnetic"}, "notes_on_the_results": {"notes": ["In the calculated order, spins are parallel out to 6.73 Å, and opposed in all of the U–U pairs at 6.84 Å and in none at 7.36 Å. The real crystal's pattern can be another.", "It isn't an altermagnet, since a translation takes one spin's atoms to the other's, which makes the two spins' bands the same at every k-point. None of the orders that were searched is one.", "The remaining notes are on the crystal's structure and ground state.", "The crystal's relaxation moved far from the starting structure."]}}